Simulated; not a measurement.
{"material": "amorphous Al₁O₀.₃₃N₀.₇₈ on 4H-SiC", "family": "amorphous insulators on GaN and silicon carbide", "design": {"channel": "4H-SiC", "host": "Al", "guest": null, "share": 0.4, "nitrogen": 0.7}, "what": "one periodic stack of amorphous Al₁O₀.₃₃N₀.₇₈ and 4H-SiC(0001), with two interfaces", "formula": "Al63C120H24N55O24Si120", "method": "Quenched from the melt with the learned potential PET-MAD, and partly relaxed in r²SCAN with the channel's inner planes held. The barriers use this stack's line-up, HSE06 edges for the channel, and dielectric-dependent PBE0 edges for the vibrating glass. The channel is two mirrored halves, whose backs are capped with hydrogen and face each other across a gap.", "check_against_measurements": {"summary": "Barriers for holes were compared with 18 photoemission values from three groups, mostly of simple oxides on GaN. A change of insulator within one group's values was 0.63 eV off, against 1.03 eV for predicting no change, but among the metal oxides alone it was hardly better than predicting no change. Barriers for electrons failed the same check (1.6 eV off, no better than no change), and oxynitrides, the interface's own dipole and the other properties are unchecked.", "properties": {"barrier for holes": {"bar": "missed, with an error in a change of 0.63 eV, where 0.5 was allowed and predicting no change gives 1.03", "least_change_taken_as_resolved": "0.65 eV"}}, "failed": {"barrier for electrons": "an error in a change of 1.63 eV, against a bar of 0.50 and 1.60 for predicting no change"}}, "known_limit": "Against 12 measured cases on GaN and SiC, ten of this method's conduction edges were within about 0.8 eV, as often high as low. MgO's was about 3 eV too low, and that of an oxide of Al and Ti 1.5 eV too high. So a change in the barrier for electrons between insulators was no better than predicting none.", "caveats": ["By our own rule, a cell is partly crystallised if its cations' strongest Bragg peak is over half a perfect crystal's. Glassy ones have 0.15 to 0.4 of it, and some lie between.", "The hybrid's gaps of these glasses can miss those of real films by about 2 eV either way. Silica's is 9.9 eV against a measured 8.9 (Afanas'ev and Stesmans, 2000), and MgO's barriers on GaN are 2.3 eV for holes and 0.1 for electrons, against a measured 1.2 and 2.8 (Supardan and colleagues, 2019)."], "quench_ps": 13.8, "partly_crystallised": false, "strongest_bragg_peak_of_the_cations": 0.228, "barriers_ev": {"electrons": 0.237, "holes": 0.989}, "r2scan_gap_at_one_k_point_ev": 1.543, "largest_force_left_ev_angstrom": 0.05, "structure_from_learned_potential": {"lattice_angstrom": [[9.228, 5.328, 0.0], [-9.228, 5.328, 0.0], [0.0, 0.0, 45.358]], "sites_fractional": [["Si", 0.9969, 0.4964, 0.6058], ["Si", 0.1671, 0.8313, 0.6034], ["Si", 0.0001, 0.9999, 0.603], ["Si", 0.1636, 0.3275, 0.6052], ["Si", 0.3279, 0.6613, 0.604], ["Si", 0.3327, 0.1637, 0.6037], ["Si", 0.5005, 0.499, 0.6062], ["Si", 0.6639, 0.8281, 0.6031], ["Si", 0.499, 0.9953, 0.6026], ["Si", 0.6627, 0.3305, 0.6061], ["Si", 0.8364, 0.6639, 0.6055], ["Si", 0.8281, 0.1594, 0.6042], ["C", 0.163, 0.662, 0.5903], ["C", 0.3338, 0.9974, 0.5897], ["C", 0.1668, 0.1655, 0.5897], ["C", 0.3323, 0.4963, 0.5914], ["C", 0.4964, 0.8278, 0.5898], ["C", 0.4995, 0.3332, 0.591], ["C", 0.6674, 0.6626, 0.5911], ["C", 0.8304, 0.996, 0.5896], ["C", 0.6641, 0.1648, 0.5907], ["C", 0.8312, 0.4958, 0.5914], ["C", 0.9996, 0.8311, 0.5902], ["C", 0.9972, 0.3294, 0.5913], ["Si", 0.1656, 0.6654, 0.5487], ["Si", 0.3333, 0.9997, 0.5483], ["Si", 0.1668, 0.1669, 0.5485], ["Si", 0.3333, 0.4991, 0.5492], ["Si", 0.4992, 0.8322, 0.5483], ["Si", 0.5003, 0.334, 0.5491], ["Si", 0.6668, 0.6655, 0.549], ["Si", 0.8329, 0.9995, 0.5484], ["Si", 0.6664, 0.1669, 0.5488], ["Si", 0.8329, 0.4992, 0.5493], ["Si", 0.9996, 0.8326, 0.5487], ["Si", 0.9996, 0.3328, 0.5492], ["C", 0.1667, 0.5, 0.5349], ["C", 0.3333, 0.8333, 0.5349], ["C", 0.1667, 1.0, 0.5349], ["C", 0.3333, 0.3333, 0.5349], ["C", 0.5, 0.6667, 0.5349], ["C", 0.5, 0.1667, 0.5349], ["C", 0.6667, 0.5, 0.5349], ["C", 0.8333, 0.8333, 0.5349], ["C", 0.6667, 1.0, 0.5349], ["C", 0.8333, 0.3333, 0.5349], ["C", 0.0, 0.6667, 0.5349], ["C", 0.0, 0.1667, 0.5349], ["Si", 0.1667, 0.5, 0.4932], ["Si", 0.3333, 0.8333, 0.4932], ["Si", 0.1667, 1.0, 0.4932], ["Si", 0.3333, 0.3333, 0.4932], ["Si", 0.5, 0.6667, 0.4932], ["Si", 0.5, 0.1667, 0.4932], ["Si", 0.6667, 0.5, 0.4932], ["Si", 0.8333, 0.8333, 0.4932], ["Si", 0.6667, 1.0, 0.4932], ["Si", 0.8333, 0.3333, 0.4932], ["Si", 0.0, 0.6667, 0.4932], ["Si", 0.0, 0.1667, 0.4932], ["C", 0.1667, 0.6667, 0.4792], ["C", 0.3333, 0.0, 0.4792], ["C", 0.1667, 0.1667, 0.4792], ["C", 0.3333, 0.5, 0.4792], ["C", 0.5, 0.8333, 0.4792], ["C", 0.5, 0.3333, 0.4792], ["C", 0.6667, 0.6667, 0.4792], ["C", 0.8333, 0.0, 0.4792], ["C", 0.6667, 0.1667, 0.4792], ["C", 0.8333, 0.5, 0.4792], ["C", 0.0, 0.8333, 0.4792], ["C", 0.0, 0.3333, 0.4792], ["Si", 0.1667, 0.6667, 0.4376], ["Si", 0.3333, 0.0, 0.4376], ["Si", 0.1667, 0.1667, 0.4376], ["Si", 0.3333, 0.5, 0.4376], ["Si", 0.5, 0.8333, 0.4376], ["Si", 0.5, 0.3333, 0.4376], ["Si", 0.6667, 0.6667, 0.4376], ["Si", 0.8333, 0.0, 0.4376], ["Si", 0.6667, 0.1667, 0.4376], ["Si", 0.8333, 0.5, 0.4376], ["Si", 0.0, 0.8333, 0.4376], ["Si", 0.0, 0.3333, 0.4376], ["C", 1.0, 0.5, 0.4239], ["C", 0.1667, 0.8333, 0.4239], ["C", 0.0, 0.0, 0.4239], ["C", 0.1667, 0.3333, 0.4239], ["C", 0.3333, 0.6667, 0.4239], ["C", 0.3333, 0.1667, 0.4239], ["C", 0.5, 0.5, 0.4239], ["C", 0.6667, 0.8333, 0.4239], ["C", 0.5, 1.0, 0.4239], ["C", 0.6667, 0.3333, 0.4239], ["C", 0.8333, 0.6667, 0.4239], ["C", 0.8333, 0.1667, 0.4239], ["Si", 1.0, 0.5, 0.3821], ["Si", 0.1667, 0.8333, 0.3821], ["Si", 0.0, 0.0, 0.3821], ["Si", 0.1667, 0.3333, 0.3821], ["Si", 0.3333, 0.6667, 0.3821], ["Si", 0.3333, 0.1667, 0.3821], ["Si", 0.5, 0.5, 0.3821], ["Si", 0.6667, 0.8333, 0.3821], ["Si", 0.5, 1.0, 0.3821], ["Si", 0.6667, 0.3333, 0.3821], ["Si", 0.8333, 0.6667, 0.3821], ["Si", 0.8333, 0.1667, 0.3821], ["C", 0.1667, 0.6667, 0.3682], ["C", 0.3333, 0.0, 0.3682], ["C", 0.1667, 0.1667, 0.3682], ["C", 0.3333, 0.5, 0.3682], ["C", 0.5, 0.8333, 0.3682], ["C", 0.5, 0.3333, 0.3682], ["C", 0.6667, 0.6667, 0.3682], ["C", 0.8333, 0.0, 0.3682], ["C", 0.6667, 0.1667, 0.3682], ["C", 0.8333, 0.5, 0.3682], ["C", 0.0, 0.8333, 0.3682], ["C", 0.0, 0.3333, 0.3682], ["H", 0.1667, 0.6667, 0.3446], ["H", 0.3333, 0.0, 0.3446], ["H", 0.1667, 0.1667, 0.3446], ["H", 0.3333, 0.5, 0.3446], ["H", 0.5, 0.8333, 0.3446], ["H", 0.5, 0.3333, 0.3446], ["H", 0.6667, 0.6667, 0.3446], ["H", 0.8333, 0.0, 0.3446], ["H", 0.6667, 0.1667, 0.3446], ["H", 0.8333, 0.5, 0.3446], ["H", 0.0, 0.8333, 0.3446], ["H", 0.0, 0.3333, 0.3446], ["Si", 0.0072, 0.5109, 0.999], ["Si", 0.1732, 0.8424, 0.9995], ["Si", 0.0028, 0.0097, 0.9988], ["Si", 0.1711, 0.3434, 0.0005], ["Si", 0.3382, 0.6761, 0.0008], ["Si", 0.3345, 0.1759, 0.9979], ["Si", 0.5027, 0.5131, 0.9991], ["Si", 0.6689, 0.8396, 0.0006], ["Si", 0.5055, 0.0101, 0.0002], ["Si", 0.662, 0.3408, 0.0011], ["Si", 0.8394, 0.678, 0.9958], ["Si", 0.8337, 0.1839, 0.9975], ["C", 0.1708, 0.6761, 0.0137], ["C", 0.3361, 0.0095, 0.0133], ["C", 0.1685, 0.1737, 0.0127], ["C", 0.3353, 0.5082, 0.0145], ["C", 0.5044, 0.842, 0.0143], ["C", 0.4972, 0.3414, 0.0135], ["C", 0.6726, 0.6749, 0.0136], ["C", 0.8357, 0.0109, 0.0118], ["C", 0.6677, 0.1764, 0.0144], ["C", 0.8359, 0.508, 0.012], ["C", 0.0049, 0.8428, 0.0123], ["C", 0.0041, 0.3426, 0.0135], ["Si", 0.1671, 0.668, 0.0554], ["Si", 0.3336, 0.0019, 0.0551], ["Si", 0.167, 0.1674, 0.0551], ["Si", 0.3336, 0.5013, 0.0557], ["Si", 0.5009, 0.8346, 0.0557], ["Si", 0.4991, 0.3344, 0.0553], ["Si", 0.6681, 0.6677, 0.055], ["Si", 0.8338, 0.0022, 0.0547], ["Si", 0.6671, 0.1684, 0.0555], ["Si", 0.8339, 0.5018, 0.0546], ["Si", 0.0005, 0.8347, 0.0547], ["Si", 0.0004, 0.3349, 0.0551], ["C", 0.1667, 0.5, 0.0693], ["C", 0.3333, 0.8333, 0.0693], ["C", 0.1667, 1.0, 0.0693], ["C", 0.3333, 0.3333, 0.0693], ["C", 0.5, 0.6667, 0.0693], ["C", 0.5, 0.1667, 0.0693], ["C", 0.6667, 0.5, 0.0693], ["C", 0.8333, 0.8333, 0.0693], ["C", 0.6667, 1.0, 0.0693], ["C", 0.8333, 0.3333, 0.0693], ["C", 0.0, 0.6667, 0.0693], ["C", 0.0, 0.1667, 0.0693], ["Si", 0.1667, 0.5, 0.111], ["Si", 0.3333, 0.8333, 0.111], ["Si", 0.1667, 1.0, 0.111], ["Si", 0.3333, 0.3333, 0.111], ["Si", 0.5, 0.6667, 0.111], ["Si", 0.5, 0.1667, 0.111], ["Si", 0.6667, 0.5, 0.111], ["Si", 0.8333, 0.8333, 0.111], ["Si", 0.6667, 1.0, 0.111], ["Si", 0.8333, 0.3333, 0.111], ["Si", 0.0, 0.6667, 0.111], ["Si", 0.0, 0.1667, 0.111], ["C", 0.1667, 0.6667, 0.1249], ["C", 0.3333, 0.0, 0.1249], ["C", 0.1667, 0.1667, 0.1249], ["C", 0.3333, 0.5, 0.1249], ["C", 0.5, 0.8333, 0.1249], ["C", 0.5, 0.3333, 0.1249], ["C", 0.6667, 0.6667, 0.1249], ["C", 0.8333, 0.0, 0.1249], ["C", 0.6667, 0.1667, 0.1249], ["C", 0.8333, 0.5, 0.1249], ["C", 0.0, 0.8333, 0.1249], ["C", 0.0, 0.3333, 0.1249], ["Si", 0.1667, 0.6667, 0.1665], ["Si", 0.3333, 0.0, 0.1665], ["Si", 0.1667, 0.1667, 0.1665], ["Si", 0.3333, 0.5, 0.1665], ["Si", 0.5, 0.8333, 0.1665], ["Si", 0.5, 0.3333, 0.1665], ["Si", 0.6667, 0.6667, 0.1665], ["Si", 0.8333, 0.0, 0.1665], ["Si", 0.6667, 0.1667, 0.1665], ["Si", 0.8333, 0.5, 0.1665], ["Si", 0.0, 0.8333, 0.1665], ["Si", 0.0, 0.3333, 0.1665], ["C", 1.0, 0.5, 0.1803], ["C", 0.1667, 0.8333, 0.1803], ["C", 0.0, 0.0, 0.1803], ["C", 0.1667, 0.3333, 0.1803], ["C", 0.3333, 0.6667, 0.1803], ["C", 0.3333, 0.1667, 0.1803], ["C", 0.5, 0.5, 0.1803], ["C", 0.6667, 0.8333, 0.1803], ["C", 0.5, 1.0, 0.1803], ["C", 0.6667, 0.3333, 0.1803], ["C", 0.8333, 0.6667, 0.1803], ["C", 0.8333, 0.1667, 0.1803], ["Si", 1.0, 0.5, 0.222], ["Si", 0.1667, 0.8333, 0.222], ["Si", 0.0, 0.0, 0.222], ["Si", 0.1667, 0.3333, 0.222], ["Si", 0.3333, 0.6667, 0.222], ["Si", 0.3333, 0.1667, 0.222], ["Si", 0.5, 0.5, 0.222], ["Si", 0.6667, 0.8333, 0.222], ["Si", 0.5, 1.0, 0.222], ["Si", 0.6667, 0.3333, 0.222], ["Si", 0.8333, 0.6667, 0.222], ["Si", 0.8333, 0.1667, 0.222], ["C", 0.1667, 0.6667, 0.2359], ["C", 0.3333, 0.0, 0.2359], ["C", 0.1667, 0.1667, 0.2359], ["C", 0.3333, 0.5, 0.2359], ["C", 0.5, 0.8333, 0.2359], ["C", 0.5, 0.3333, 0.2359], ["C", 0.6667, 0.6667, 0.2359], ["C", 0.8333, 0.0, 0.2359], ["C", 0.6667, 0.1667, 0.2359], ["C", 0.8333, 0.5, 0.2359], ["C", 0.0, 0.8333, 0.2359], ["C", 0.0, 0.3333, 0.2359], ["H", 0.1667, 0.6667, 0.2595], ["H", 0.3333, 0.0, 0.2595], ["H", 0.1667, 0.1667, 0.2595], ["H", 0.3333, 0.5, 0.2595], ["H", 0.5, 0.8333, 0.2595], ["H", 0.5, 0.3333, 0.2595], ["H", 0.6667, 0.6667, 0.2595], ["H", 0.8333, 0.0, 0.2595], ["H", 0.6667, 0.1667, 0.2595], ["H", 0.8333, 0.5, 0.2595], ["H", 0.0, 0.8333, 0.2595], ["H", 0.0, 0.3333, 0.2595], ["N", 0.57, 0.9901, 0.7548], ["Al", 0.6691, 0.3579, 0.7322], ["Al", 0.7773, 0.6633, 0.7278], ["N", 0.8184, 0.1476, 0.6427], ["N", 0.0228, 0.1837, 0.701], ["Al", 0.5308, 0.9845, 0.7143], ["Al", 0.0425, 0.0992, 0.7999], ["Al", 0.183, 0.6234, 0.7851], ["Al", 0.5457, 0.0887, 0.8859], ["O", 0.2707, 0.4963, 0.6967], ["N", 0.8956, 0.0572, 0.7718], ["N", 0.9979, 0.4608, 0.7996], ["N", 0.587, 0.5854, 0.8541], ["Al", 0.1733, 0.1569, 0.6635], ["N", 0.0639, 0.2153, 0.8346], ["Al", 0.0902, 0.737, 0.8678], ["Al", 0.4378, 0.0457, 0.768], ["Al", 0.4661, 0.5534, 0.8871], ["Al", 0.6715, 0.5278, 0.7893], ["N", 0.4446, 0.0691, 0.8085], ["N", 0.1952, 0.9464, 0.8502], ["N", 0.1997, 0.6012, 0.9141], ["Al", 0.4922, 0.8191, 0.657], ["O", 0.1994, 0.8492, 0.9623], ["Al", 0.6982, 0.8405, 0.892], ["Al", 0.3068, 0.6651, 0.7147], ["O", 0.7648, 0.8863, 0.8543], ["N", 0.9585, 0.821, 0.7378], ["N", 0.7153, 0.7069, 0.802], ["Al", 0.83, 0.8546, 0.9437], ["O", 0.0676, 0.6324, 0.755], ["N", 0.1759, 0.7137, 0.6991], ["Al", 0.1173, 0.7869, 0.731], ["O", 0.7726, 0.7394, 0.9071], ["N", 0.3237, 0.5173, 0.8092], ["Al", 0.0122, 0.8493, 0.6584], ["N", 0.3702, 0.9818, 0.9072], ["N", 0.7573, 0.1499, 0.8154], ["N", 0.1695, 0.8321, 0.6415], ["Al", 0.9132, 0.4665, 0.7646], ["N", 0.8574, 0.7061, 0.9589], ["Al", 0.8644, 0.6523, 0.9198], ["Al", 0.87, 0.2135, 0.7152], ["Al", 0.7613, 0.1204, 0.7734], ["Al", 0.3587, 0.015, 0.9468], ["O", 0.7226, 0.1684, 0.9027], ["O", 0.494, 0.456, 0.7751], ["O", 0.2391, 0.1613, 0.7942], ["Al", 0.0854, 0.8339, 0.8181], ["O", 0.216, 0.7877, 0.8027], ["N", 0.3354, 0.2699, 0.6931], ["Al", 0.1228, 0.6925, 0.9363], ["N", 0.658, 0.8242, 0.6415], ["O", 0.2863, 0.9552, 0.7409], ["N", 0.717, 0.5032, 0.6998], ["N", 0.9528, 0.412, 0.8591], ["O", 0.0006, 0.0199, 0.9609], ["Al", 0.3671, 0.2738, 0.7673], ["O", 0.3497, 0.6806, 0.965], ["Al", 0.8175, 0.4815, 0.6662], ["O", 0.6481, 0.349, 0.9639], ["Al", 0.6634, 0.9617, 0.8347], ["N", 0.9966, 0.4957, 0.645], ["N", 0.3238, 0.6604, 0.643], ["Al", 0.3531, 0.5044, 0.7706], ["N", 0.0283, 0.2659, 0.9152], ["N", 0.0003, 0.0039, 0.6408], ["O", 0.2536, 0.338, 0.7503], ["N", 0.6127, 0.2604, 0.8642], ["Al", 0.3144, 0.1087, 0.8272], ["Al", 0.6734, 0.852, 0.7112], ["O", 0.7676, 0.5196, 0.757], ["N", 0.6977, 0.4128, 0.8157], ["Al", 0.9482, 0.297, 0.8262], ["O", 0.6646, 0.828, 0.9636], ["Al", 0.3381, 0.279, 0.8844], ["Al", 0.4814, 0.3251, 0.6633], ["Al", 0.6619, 0.1689, 0.6635], ["Al", 0.6905, 0.6769, 0.661], ["O", 0.5026, 0.9847, 0.6402], ["N", 0.3381, 0.6556, 0.7555], ["Al", 0.4991, 0.3677, 0.9461], ["Al", 0.1584, 0.6683, 0.6605], ["O", 0.8385, 0.3119, 0.6852], ["Al", 0.3527, 0.1196, 0.7143], ["N", 0.0162, 0.5194, 0.9608], ["N", 0.5063, 0.7242, 0.9055], ["N", 0.333, 0.16, 0.6412], ["N", 0.5244, 0.9404, 0.8623], ["Al", 0.5196, 0.6509, 0.8199], ["O", 0.8069, 0.975, 0.9177], ["O", 0.0002, 0.9139, 0.7997], ["O", 0.7196, 0.0438, 0.7022], ["N", 0.4981, 0.521, 0.9617], ["N", 0.2455, 0.7079, 0.8591], ["N", 0.5023, 0.5044, 0.6464], ["Al", 0.578, 0.4027, 0.8484], ["Al", 0.6236, 0.2094, 0.8243], ["N", 0.4803, 0.2219, 0.7463], ["N", 0.5225, 0.8215, 0.8095], ["N", 0.815, 0.4669, 0.9135], ["Al", 0.9811, 0.3156, 0.6589], ["Al", 0.156, 0.5232, 0.8766], ["N", 0.3328, 0.1789, 0.9577], ["Al", 0.8961, 0.5043, 0.829], ["N", 0.6716, 0.7633, 0.7453], ["Al", 0.3756, 0.8586, 0.8305], ["N", 0.8153, 0.8485, 0.6876], ["O", 0.5022, 0.0154, 0.9646], ["Al", 0.2159, 0.3208, 0.7123], ["N", 0.9382, 0.6866, 0.8406], ["Al", 0.1422, 0.1783, 0.9398], ["Al", 0.8391, 0.1465, 0.927], ["N", 0.4875, 0.8036, 0.6976], ["Al", 0.5298, 0.8059, 0.7679], ["N", 0.3782, 0.2831, 0.8449], ["Al", 0.7806, 0.7282, 0.8407], ["N", 0.1597, 0.3252, 0.6442], ["Al", 0.3781, 0.7931, 0.8913], ["N", 0.0599, 0.7772, 0.9058], ["N", 0.8453, 0.6658, 0.6446], ["N", 0.8074, 0.2891, 0.7455], ["Al", 0.2634, 0.3664, 0.8343], ["N", 0.1755, 0.1308, 0.9], ["Al", 0.8301, 0.9845, 0.6574], ["Al", 0.1142, 0.4382, 0.9384], ["N", 0.2651, 0.4206, 0.8743], ["Al", 0.083, 0.2261, 0.8798], ["Al", 0.792, 0.3432, 0.885], ["Al", 0.1954, 0.9701, 0.8926], ["O", 0.4771, 0.4036, 0.9072], ["Al", 0.991, 0.9697, 0.7111], ["Al", 0.8429, 0.8561, 0.7727], ["N", 0.4796, 0.0894, 0.6891], ["N", 0.6546, 0.3264, 0.645], ["Al", 0.821, 0.385, 0.9482], ["N", 0.1469, 0.9853, 0.6878], ["Al", 0.311, 0.9965, 0.6628], ["Al", 0.496, 0.6812, 0.9466], ["N", 0.8259, 0.2181, 0.9615], ["O", 0.1735, 0.3391, 0.9633], ["Al", 0.3232, 0.4936, 0.6589]]}, "structure_after_r2scan": {"lattice_angstrom": [[9.228, 5.328, 0.0], [-9.228, 5.328, 0.0], [0.0, 0.0, 45.358]], "sites_fractional": [["Si", 0.9957, 0.4954, 0.6056], ["Si", 0.1663, 0.8289, 0.6036], ["Si", 0.9994, 0.9975, 0.6036], ["Si", 0.1623, 0.3246, 0.6055], ["Si", 0.327, 0.6589, 0.6042], ["Si", 0.3318, 0.1611, 0.6041], ["Si", 0.4995, 0.4966, 0.6063], ["Si", 0.6635, 0.8272, 0.6032], ["Si", 0.4974, 0.9923, 0.6025], ["Si", 0.6617, 0.3273, 0.6062], ["Si", 0.8356, 0.6616, 0.6054], ["Si", 0.8265, 0.156, 0.6042], ["C", 0.1626, 0.6603, 0.5903], ["C", 0.3328, 0.9953, 0.5898], ["C", 0.1659, 0.1632, 0.59], ["C", 0.3311, 0.4939, 0.5916], ["C", 0.4957, 0.8257, 0.5898], ["C", 0.4987, 0.3309, 0.5913], ["C", 0.6665, 0.6611, 0.5913], ["C", 0.8305, 0.9941, 0.5896], ["C", 0.6631, 0.1621, 0.5908], ["C", 0.8298, 0.4936, 0.5913], ["C", 0.999, 0.8293, 0.5904], ["C", 0.9962, 0.3276, 0.5916], ["Si", 0.1656, 0.6652, 0.5487], ["Si", 0.3331, 0.9992, 0.5484], ["Si", 0.1666, 0.1665, 0.5487], ["Si", 0.333, 0.4985, 0.5492], ["Si", 0.4989, 0.8318, 0.5483], ["Si", 0.5001, 0.3336, 0.5492], ["Si", 0.6667, 0.6652, 0.5491], ["Si", 0.8329, 0.9991, 0.5484], ["Si", 0.6661, 0.1664, 0.5488], ["Si", 0.8325, 0.4988, 0.5492], ["Si", 0.9995, 0.8324, 0.5488], ["Si", 0.9994, 0.3324, 0.5493], ["C", 0.1667, 0.5, 0.5349], ["C", 0.3333, 0.8333, 0.5349], ["C", 0.1667, 1.0, 0.5349], ["C", 0.3333, 0.3333, 0.5349], ["C", 0.5, 0.6667, 0.5349], ["C", 0.5, 0.1667, 0.5349], ["C", 0.6667, 0.5, 0.5349], ["C", 0.8333, 0.8333, 0.5349], ["C", 0.6667, 1.0, 0.5349], ["C", 0.8333, 0.3333, 0.5349], ["C", 0.0, 0.6667, 0.5349], ["C", 0.0, 0.1667, 0.5349], ["Si", 0.1667, 0.5, 0.4932], ["Si", 0.3333, 0.8333, 0.4932], ["Si", 0.1667, 1.0, 0.4932], ["Si", 0.3333, 0.3333, 0.4932], ["Si", 0.5, 0.6667, 0.4932], ["Si", 0.5, 0.1667, 0.4932], ["Si", 0.6667, 0.5, 0.4932], ["Si", 0.8333, 0.8333, 0.4932], ["Si", 0.6667, 1.0, 0.4932], ["Si", 0.8333, 0.3333, 0.4932], ["Si", 0.0, 0.6667, 0.4932], ["Si", 0.0, 0.1667, 0.4932], ["C", 0.1667, 0.6667, 0.4792], ["C", 0.3333, 0.0, 0.4792], ["C", 0.1667, 0.1667, 0.4792], ["C", 0.3333, 0.5, 0.4792], ["C", 0.5, 0.8333, 0.4792], ["C", 0.5, 0.3333, 0.4792], ["C", 0.6667, 0.6667, 0.4792], ["C", 0.8333, 0.0, 0.4792], ["C", 0.6667, 0.1667, 0.4792], ["C", 0.8333, 0.5, 0.4792], ["C", 0.0, 0.8333, 0.4792], ["C", 0.0, 0.3333, 0.4792], ["Si", 0.1667, 0.6667, 0.4376], ["Si", 0.3333, 0.0, 0.4376], ["Si", 0.1667, 0.1667, 0.4376], ["Si", 0.3333, 0.5, 0.4376], ["Si", 0.5, 0.8333, 0.4376], ["Si", 0.5, 0.3333, 0.4376], ["Si", 0.6667, 0.6667, 0.4376], ["Si", 0.8333, 0.0, 0.4376], ["Si", 0.6667, 0.1667, 0.4376], ["Si", 0.8333, 0.5, 0.4376], ["Si", 0.0, 0.8333, 0.4376], ["Si", 0.0, 0.3333, 0.4376], ["C", 1.0, 0.5, 0.4239], ["C", 0.1667, 0.8333, 0.4239], ["C", 0.0, 0.0, 0.4239], ["C", 0.1667, 0.3333, 0.4239], ["C", 0.3333, 0.6667, 0.4239], ["C", 0.3333, 0.1667, 0.4239], ["C", 0.5, 0.5, 0.4239], ["C", 0.6667, 0.8333, 0.4239], ["C", 0.5, 1.0, 0.4239], ["C", 0.6667, 0.3333, 0.4239], ["C", 0.8333, 0.6667, 0.4239], ["C", 0.8333, 0.1667, 0.4239], ["Si", 1.0, 0.5, 0.3821], ["Si", 0.1667, 0.8333, 0.3821], ["Si", 0.0, 0.0, 0.3821], ["Si", 0.1667, 0.3333, 0.3821], ["Si", 0.3333, 0.6667, 0.3821], ["Si", 0.3333, 0.1667, 0.3821], ["Si", 0.5, 0.5, 0.3821], ["Si", 0.6667, 0.8333, 0.3821], ["Si", 0.5, 1.0, 0.3821], ["Si", 0.6667, 0.3333, 0.3821], ["Si", 0.8333, 0.6667, 0.3821], ["Si", 0.8333, 0.1667, 0.3821], ["C", 0.1667, 0.6667, 0.3682], ["C", 0.3333, 0.0, 0.3682], ["C", 0.1667, 0.1667, 0.3682], ["C", 0.3333, 0.5, 0.3682], ["C", 0.5, 0.8333, 0.3682], ["C", 0.5, 0.3333, 0.3682], ["C", 0.6667, 0.6667, 0.3682], ["C", 0.8333, 0.0, 0.3682], ["C", 0.6667, 0.1667, 0.3682], ["C", 0.8333, 0.5, 0.3682], ["C", 0.0, 0.8333, 0.3682], ["C", 0.0, 0.3333, 0.3682], ["H", 0.1667, 0.6667, 0.3446], ["H", 0.3333, 0.0, 0.3446], ["H", 0.1667, 0.1667, 0.3446], ["H", 0.3333, 0.5, 0.3446], ["H", 0.5, 0.8333, 0.3446], ["H", 0.5, 0.3333, 0.3446], ["H", 0.6667, 0.6667, 0.3446], ["H", 0.8333, 0.0, 0.3446], ["H", 0.6667, 0.1667, 0.3446], ["H", 0.8333, 0.5, 0.3446], ["H", 0.0, 0.8333, 0.3446], ["H", 0.0, 0.3333, 0.3446], ["Si", 0.0063, 0.5059, 0.9993], ["Si", 0.1722, 0.8374, 0.9998], ["Si", 0.0012, 0.0049, 0.9992], ["Si", 0.1698, 0.3384, 0.0009], ["Si", 0.3377, 0.6725, 0.001], ["Si", 0.3335, 0.1706, 0.9983], ["Si", 0.5016, 0.5079, 0.9994], ["Si", 0.6677, 0.8349, 0.0008], ["Si", 0.5049, 0.006, 0.0006], ["Si", 0.662, 0.3368, 0.0016], ["Si", 0.8386, 0.6731, 0.9963], ["Si", 0.8329, 0.1786, 0.9979], ["C", 0.1699, 0.6719, 0.0138], ["C", 0.3352, 0.0051, 0.0134], ["C", 0.1676, 0.1695, 0.013], ["C", 0.3343, 0.5043, 0.0145], ["C", 0.5039, 0.8387, 0.0144], ["C", 0.4968, 0.3372, 0.0137], ["C", 0.6714, 0.6707, 0.0138], ["C", 0.8345, 0.0065, 0.0119], ["C", 0.6673, 0.1726, 0.0146], ["C", 0.8355, 0.504, 0.0123], ["C", 0.0043, 0.8389, 0.0124], ["C", 0.0033, 0.3382, 0.0138], ["Si", 0.167, 0.6672, 0.0554], ["Si", 0.3333, 0.0011, 0.0552], ["Si", 0.1669, 0.1666, 0.0552], ["Si", 0.3334, 0.5007, 0.0556], ["Si", 0.5008, 0.8341, 0.0557], ["Si", 0.4989, 0.3336, 0.0554], ["Si", 0.6678, 0.6669, 0.0551], ["Si", 0.8335, 0.0013, 0.0547], ["Si", 0.667, 0.1676, 0.0556], ["Si", 0.8338, 0.501, 0.0547], ["Si", 0.0005, 0.8341, 0.0547], ["Si", 0.0003, 0.3341, 0.0552], ["C", 0.1667, 0.5, 0.0693], ["C", 0.3333, 0.8333, 0.0693], ["C", 0.1667, 1.0, 0.0693], ["C", 0.3333, 0.3333, 0.0693], ["C", 0.5, 0.6667, 0.0693], ["C", 0.5, 0.1667, 0.0693], ["C", 0.6667, 0.5, 0.0693], ["C", 0.8333, 0.8333, 0.0693], ["C", 0.6667, 1.0, 0.0693], ["C", 0.8333, 0.3333, 0.0693], ["C", 0.0, 0.6667, 0.0693], ["C", 0.0, 0.1667, 0.0693], ["Si", 0.1667, 0.5, 0.111], ["Si", 0.3333, 0.8333, 0.111], ["Si", 0.1667, 1.0, 0.111], ["Si", 0.3333, 0.3333, 0.111], ["Si", 0.5, 0.6667, 0.111], ["Si", 0.5, 0.1667, 0.111], ["Si", 0.6667, 0.5, 0.111], ["Si", 0.8333, 0.8333, 0.111], ["Si", 0.6667, 1.0, 0.111], ["Si", 0.8333, 0.3333, 0.111], ["Si", 0.0, 0.6667, 0.111], ["Si", 0.0, 0.1667, 0.111], ["C", 0.1667, 0.6667, 0.1249], ["C", 0.3333, 0.0, 0.1249], ["C", 0.1667, 0.1667, 0.1249], ["C", 0.3333, 0.5, 0.1249], ["C", 0.5, 0.8333, 0.1249], ["C", 0.5, 0.3333, 0.1249], ["C", 0.6667, 0.6667, 0.1249], ["C", 0.8333, 0.0, 0.1249], ["C", 0.6667, 0.1667, 0.1249], ["C", 0.8333, 0.5, 0.1249], ["C", 0.0, 0.8333, 0.1249], ["C", 0.0, 0.3333, 0.1249], ["Si", 0.1667, 0.6667, 0.1665], ["Si", 0.3333, 0.0, 0.1665], ["Si", 0.1667, 0.1667, 0.1665], ["Si", 0.3333, 0.5, 0.1665], ["Si", 0.5, 0.8333, 0.1665], ["Si", 0.5, 0.3333, 0.1665], ["Si", 0.6667, 0.6667, 0.1665], ["Si", 0.8333, 0.0, 0.1665], ["Si", 0.6667, 0.1667, 0.1665], ["Si", 0.8333, 0.5, 0.1665], ["Si", 0.0, 0.8333, 0.1665], ["Si", 0.0, 0.3333, 0.1665], ["C", 1.0, 0.5, 0.1803], ["C", 0.1667, 0.8333, 0.1803], ["C", 0.0, 0.0, 0.1803], ["C", 0.1667, 0.3333, 0.1803], ["C", 0.3333, 0.6667, 0.1803], ["C", 0.3333, 0.1667, 0.1803], ["C", 0.5, 0.5, 0.1803], ["C", 0.6667, 0.8333, 0.1803], ["C", 0.5, 1.0, 0.1803], ["C", 0.6667, 0.3333, 0.1803], ["C", 0.8333, 0.6667, 0.1803], ["C", 0.8333, 0.1667, 0.1803], ["Si", 1.0, 0.5, 0.222], ["Si", 0.1667, 0.8333, 0.222], ["Si", 0.0, 0.0, 0.222], ["Si", 0.1667, 0.3333, 0.222], ["Si", 0.3333, 0.6667, 0.222], ["Si", 0.3333, 0.1667, 0.222], ["Si", 0.5, 0.5, 0.222], ["Si", 0.6667, 0.8333, 0.222], ["Si", 0.5, 1.0, 0.222], ["Si", 0.6667, 0.3333, 0.222], ["Si", 0.8333, 0.6667, 0.222], ["Si", 0.8333, 0.1667, 0.222], ["C", 0.1667, 0.6667, 0.2359], ["C", 0.3333, 0.0, 0.2359], ["C", 0.1667, 0.1667, 0.2359], ["C", 0.3333, 0.5, 0.2359], ["C", 0.5, 0.8333, 0.2359], ["C", 0.5, 0.3333, 0.2359], ["C", 0.6667, 0.6667, 0.2359], ["C", 0.8333, 0.0, 0.2359], ["C", 0.6667, 0.1667, 0.2359], ["C", 0.8333, 0.5, 0.2359], ["C", 0.0, 0.8333, 0.2359], ["C", 0.0, 0.3333, 0.2359], ["H", 0.1667, 0.6667, 0.2595], ["H", 0.3333, 0.0, 0.2595], ["H", 0.1667, 0.1667, 0.2595], ["H", 0.3333, 0.5, 0.2595], ["H", 0.5, 0.8333, 0.2595], ["H", 0.5, 0.3333, 0.2595], ["H", 0.6667, 0.6667, 0.2595], ["H", 0.8333, 0.0, 0.2595], ["H", 0.6667, 0.1667, 0.2595], ["H", 0.8333, 0.5, 0.2595], ["H", 0.0, 0.8333, 0.2595], ["H", 0.0, 0.3333, 0.2595], ["N", 0.5694, 0.9738, 0.7549], ["Al", 0.6709, 0.3412, 0.7322], ["Al", 0.7764, 0.6458, 0.7283], ["N", 0.8165, 0.1431, 0.6427], ["N", 0.0258, 0.162, 0.7034], ["Al", 0.5346, 0.9729, 0.7143], ["Al", 0.0413, 0.0808, 0.8004], ["Al", 0.1841, 0.6036, 0.7862], ["Al", 0.5449, 0.0731, 0.8862], ["O", 0.2698, 0.4827, 0.6971], ["N", 0.8928, 0.0376, 0.773], ["N", 0.9975, 0.4422, 0.8001], ["N", 0.5848, 0.5681, 0.8541], ["Al", 0.1715, 0.1486, 0.6644], ["N", 0.0624, 0.1973, 0.8352], ["Al", 0.0907, 0.7225, 0.8682], ["Al", 0.4366, 0.029, 0.7682], ["Al", 0.4644, 0.538, 0.8873], ["Al", 0.672, 0.5101, 0.7896], ["N", 0.4442, 0.0528, 0.8088], ["N", 0.1938, 0.9293, 0.8505], ["N", 0.1993, 0.5858, 0.9144], ["Al", 0.491, 0.8144, 0.6573], ["O", 0.1992, 0.8414, 0.9625], ["Al", 0.6972, 0.8268, 0.892], ["Al", 0.3068, 0.6514, 0.7151], ["O", 0.7638, 0.8693, 0.8543], ["N", 0.9575, 0.8048, 0.7379], ["N", 0.7154, 0.6891, 0.8022], ["Al", 0.8281, 0.8436, 0.9439], ["O", 0.0682, 0.6162, 0.7557], ["N", 0.176, 0.7005, 0.6997], ["Al", 0.1164, 0.7706, 0.7319], ["O", 0.7733, 0.7276, 0.9071], ["N", 0.3193, 0.503, 0.8094], ["Al", 0.0107, 0.8443, 0.6588], ["N", 0.3698, 0.9687, 0.9076], ["N", 0.7556, 0.1325, 0.8158], ["N", 0.1686, 0.8278, 0.6419], ["Al", 0.9148, 0.4497, 0.765], ["N", 0.8558, 0.6971, 0.9592], ["Al", 0.8651, 0.641, 0.9202], ["Al", 0.8745, 0.2005, 0.715], ["Al", 0.761, 0.1031, 0.7738], ["Al", 0.3578, 0.007, 0.9471], ["O", 0.7214, 0.1548, 0.9031], ["O", 0.4921, 0.4378, 0.777], ["O", 0.2374, 0.1438, 0.7944], ["Al", 0.0849, 0.8158, 0.8183], ["O", 0.2156, 0.769, 0.8033], ["N", 0.3394, 0.2607, 0.6937], ["Al", 0.1276, 0.6828, 0.9367], ["N", 0.6578, 0.8239, 0.6416], ["O", 0.2843, 0.9415, 0.7413], ["N", 0.72, 0.4879, 0.7006], ["N", 0.9516, 0.3942, 0.8596], ["O", 0.9977, 0.0117, 0.9613], ["Al", 0.3674, 0.2568, 0.7679], ["O", 0.3512, 0.6772, 0.9652], ["Al", 0.8158, 0.4799, 0.6657], ["O", 0.648, 0.343, 0.9644], ["Al", 0.6619, 0.9443, 0.8348], ["N", 0.9934, 0.4945, 0.6448], ["N", 0.3224, 0.6556, 0.6432], ["Al", 0.3525, 0.4873, 0.771], ["N", 0.0282, 0.251, 0.9158], ["N", 0.9991, 0.9999, 0.6415], ["O", 0.255, 0.3219, 0.7508], ["N", 0.6105, 0.2442, 0.8645], ["Al", 0.3134, 0.0917, 0.8274], ["Al", 0.6745, 0.8376, 0.7117], ["O", 0.7679, 0.502, 0.7575], ["N", 0.6979, 0.396, 0.8162], ["Al", 0.9464, 0.2787, 0.8266], ["O", 0.6628, 0.819, 0.9638], ["Al", 0.3357, 0.2635, 0.8845], ["Al", 0.4818, 0.3217, 0.6634], ["Al", 0.6625, 0.1644, 0.6635], ["Al", 0.6895, 0.6778, 0.6597], ["O", 0.4988, 0.9794, 0.64], ["N", 0.3383, 0.6392, 0.7558], ["Al", 0.4974, 0.3581, 0.9464], ["Al", 0.1582, 0.6641, 0.6607], ["O", 0.8473, 0.3031, 0.6857], ["Al", 0.3526, 0.1055, 0.7145], ["N", 0.0153, 0.5112, 0.9609], ["N", 0.5052, 0.7092, 0.9057], ["N", 0.3333, 0.1567, 0.6416], ["N", 0.5238, 0.9238, 0.8627], ["Al", 0.5196, 0.6336, 0.8198], ["O", 0.8042, 0.9621, 0.9179], ["O", 0.9992, 0.8954, 0.8001], ["O", 0.7235, 0.0306, 0.7021], ["N", 0.4965, 0.5117, 0.962], ["N", 0.2449, 0.6915, 0.8596], ["N", 0.5016, 0.5018, 0.6468], ["Al", 0.5755, 0.3854, 0.8484], ["Al", 0.623, 0.1926, 0.8247], ["N", 0.4817, 0.2063, 0.7467], ["N", 0.5224, 0.8042, 0.8096], ["N", 0.8119, 0.454, 0.9135], ["Al", 0.978, 0.3162, 0.6572], ["Al", 0.1546, 0.5069, 0.8768], ["N", 0.3312, 0.1705, 0.9582], ["Al", 0.8961, 0.4871, 0.8294], ["N", 0.6704, 0.7458, 0.7454], ["Al", 0.3748, 0.8407, 0.8309], ["N", 0.8156, 0.8384, 0.6873], ["O", 0.5016, 0.0109, 0.9651], ["Al", 0.2184, 0.3078, 0.713], ["N", 0.9376, 0.6693, 0.8412], ["Al", 0.141, 0.1681, 0.9401], ["Al", 0.838, 0.1341, 0.9274], ["N", 0.4886, 0.7908, 0.6978], ["Al", 0.5288, 0.7893, 0.768], ["N", 0.3761, 0.2664, 0.8451], ["Al", 0.7804, 0.7114, 0.8408], ["N", 0.1567, 0.3208, 0.6448], ["Al", 0.3759, 0.7761, 0.8917], ["N", 0.0612, 0.7635, 0.9062], ["N", 0.8435, 0.6617, 0.6445], ["N", 0.8082, 0.2711, 0.746], ["Al", 0.2616, 0.3502, 0.8344], ["N", 0.1738, 0.1159, 0.9005], ["Al", 0.8298, 0.9821, 0.6586], ["Al", 0.1084, 0.4235, 0.9387], ["N", 0.263, 0.404, 0.8744], ["Al", 0.081, 0.2103, 0.8801], ["Al", 0.7899, 0.329, 0.8852], ["Al", 0.1951, 0.956, 0.8929], ["O", 0.4735, 0.3885, 0.9074], ["Al", 0.9919, 0.957, 0.7119], ["Al", 0.8416, 0.8378, 0.7731], ["N", 0.4831, 0.0787, 0.6894], ["N", 0.6547, 0.3218, 0.6453], ["Al", 0.8193, 0.3753, 0.9484], ["N", 0.149, 0.9774, 0.6881], ["Al", 0.3139, 0.9927, 0.6622], ["Al", 0.4934, 0.6704, 0.9469], ["N", 0.8263, 0.2105, 0.9617], ["O", 0.1705, 0.3294, 0.9638], ["Al", 0.3211, 0.4885, 0.6591]]}, "definitions": "The barrier for holes is the channel's valence edge less the insulator's, and that for electrons is the insulator's conduction edge less the channel's. By our own rule, the glass's valence edge passes over one filled level for every 20 anions, which in oxides usually puts it 0.2 to 0.7 eV under the highest, and with nitrogen can put it further. Its conduction edge passes over up to as many empty levels that are spread over fewer than ten atoms.", "run_times": ["r²SCAN and HSE06 on the channel's crystal (8 atoms): 8 s on 16 vCPUs (Intel Xeon).", "melt, quench and vibrations of the glass with PET-MAD, 6 runs (135 atoms): 2,981 to 3,969 s each on 4 vCPUs (AMD EPYC).", "r²SCAN relaxation of the glass in the DFT code, 6 runs (135 atoms): 101 to 313 s each on 16 vCPUs (AMD EPYC, Intel Xeon).", "levels of the glass in the DFT code, once with HSE06 and twice with dielectric-dependent PBE0, 6 runs (135 atoms): 125 to 267 s each on 16 vCPUs (AMD EPYC).", "melt and quench of the insulator on the channel with PET-MAD, 10 runs (310 atoms): 708 to 1,739 s each on 16 vCPUs (AMD EPYC, Intel Xeon).", "r²SCAN relaxation of the stack in the DFT code, 10 runs (406 atoms): 131 to 366 s each on 16 vCPUs (AMD EPYC, Intel Xeon)."]}